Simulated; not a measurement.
{"formula": "LaRh2GaSi", "space_group": "P4/nmm", "property": "plasma frequency and Fermi velocity", "method": {"name": "r²SCAN", "program": "The DFT code and BoltzTraP2 26.3.1", "known_error": "In our tests on 28 metals, its plasma frequencies missed the measured ones by 13% in the median and were mostly too high, most of all in the magnets Fe and FeSn, at 1.7 and 2.6 times the measured."}, "notes": ["BoltzTraP2 interpolated the bands from 126 irreducible k-points. The sums over the Fermi surface are at 300 K, without spin–orbit coupling. The plasma frequency is Drude's, unscreened. All electrons are taken to have one mean free path λ, which isn't calculated. Correlations that make electrons heavier are left out."], "values": {"plasma_frequency_eV": 4.05, "rms_fermi_velocity_1e5_m_per_s": 4.03, "resistivity_times_mean_free_path_1e-16_ohm_m2": 13.0, "lowest_plasma_frequency_eV": 2.88, "highest_plasma_frequency_eV": 4.52, "resistivity_times_mean_free_path_along_best_axis_1e-16_ohm_m2": 10.4, "resistivity_times_mean_free_path_along_worst_axis_1e-16_ohm_m2": 26.7}, "structure": {"origin_choice": 2, "cell": {"a": 4.18, "c": 10.332}, "sites": [["La", "2c", 0.25, 0.25, 0.2505], ["Rh", "2a", 0.75, 0.25, 0], ["Rh", "2c", 0.25, 0.25, 0.6441], ["Ga", "2b", 0.75, 0.25, 0.5], ["Si", "2c", 0.25, 0.25, 0.8806]], "relaxed_in": "r²SCAN", "starting_structure": "a calculated one from the Open Quantum Materials Database"}, "ground_state": {"method": "r²SCAN", "program": "dft", "energy_above_hull_meV_per_atom": 13, "magnetic_order": "none"}, "notes_on_the_results": {"notes": ["The plasma frequency is 4.52 eV in the ab plane and 2.88 along c, with a root mean square of 4.05. On their own k-mesh, these sums have 0.70 states per eV and atom at the Fermi level.", "The resistivity times λ is 10.4 × 10⁻¹⁶ Ω m² in the ab plane and 26.7 along c, with a harmonic mean of 13.0.", "The remaining notes are on the crystal's structure and ground state.", "The crystal lies 13 meV per atom above another structure of this formula, one from OQMD in space group I4mm."]}, "run_times": {"this_property": ["r²SCAN single point with band energies (10 atoms, 256 k-points, bands at 50 k-points): 16 s on 4 vCPUs (AMD EPYC).", "r²SCAN single point with band energies, 2 runs (10 atoms, 256 k-points): 9 s (bands at 126 k-points) and 17 s (bands at 320 k-points) on 16 vCPUs (AMD EPYC).", "BoltzTraP2, band interpolation and Boltzmann transport, 2 runs (10 atoms, 9 bands): 5 s (50 irreducible k-points) and 5 s (126 irreducible k-points) on 4 vCPUs (AMD EPYC).", "Together these used 8.7 vCPU-minutes."]}}